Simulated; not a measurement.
{"material": "Ag₂Ga", "family": "compounds of solder joints and wire bonds", "design": {"compound": "Ag2Ga", "pad": "Ag", "solder": "Ga"}, "formula": "Ag2Ga", "started_from": "a structure of the plain compound from a list of calculated crystals, which a learned potential may have relaxed", "space_group_of_that_start": "P-62m", "method": "r²SCAN, at 0 K, with the cell and atoms relaxed and without spin–orbit coupling", "check_against_measurements": {"summary": "For plain compounds the change of volume passed its check against diffraction, where differences between two missed by 1.6 percentage points (root mean square, 106 crystals), or 2.1 for those of Fe and Co (19). Differences in the heat missed calorimetry's by 11 kJ for each mole of atoms on 44 crystals, and by 9 on 8 of Fe and Co. Young's modulus was compared with measurements on 15, one of them calculated in another structure, while Fe₃Al, tried later, gave no value. The energy above rivals is unchecked.", "properties": {"change of volume": {"bar": "met", "least_change_taken_as_resolved": "2.2 percentage points"}, "heat of reaction": {"bar": "missed, with an error in a change of 11 kJ for each mole of atoms, against a bar of 8 and 27 for predicting no change", "least_change_taken_as_resolved": "11.1 kJ/mol of atoms"}, "Young's modulus": {"bar": "missed, with an error in a ratio of a factor of 1.33, against a bar of 1.22 and 1.58 for predicting no change", "least_change_taken_as_resolved": "34%"}}}, "warnings": "The compound is in the lowest of the ordered structures that were tried, which isn't always the one that is known, and it may form only when hot or under pressure. Most measured compounds of Cu, Ni, Fe and Co give out more heat than is calculated, so a positive heat needn't mean that one doesn't form. The rivals are the elements and a list of binary compounds, calculated in the same way, with no solid solutions or ternary compounds. Phonons aren't tested.", "volume_change_on_forming_from_the_solid_elements_percent": -6.49, "heat_of_formation_kJ_per_mole_of_atoms": -1.04, "energy_above_its_rivals_kJ_per_mole_of_atoms": -1.04, "rivals_lowest_mixture_by_shares_of_the_atoms": {"Ag": 0.667, "Ga": 0.333}, "largest_move_of_an_atom_on_relaxing_angstrom": 0.03, "largest_strain_of_the_cells_shape_percent": 0.8, "passes_the_test_of_stability": true, "test_of_stability": "On relaxing, no atom moves by over 0.6 Å and the cell's shape strains by at most 12%. The crystal also lies at most 5 kJ for each mole of atoms above its rivals, or, if the compound without additives already lies above its own rivals, at most 5 kJ more than that.", "volume_cubic_angstrom_per_atom": 16.759, "density_g_per_cm3": 9.428, "structure_before_relaxing": {"cell_angstrom": [[7.827, 0.0, 0.0], [-3.9135, 6.7784, 0.0], [0.0, 0.0, 2.9432]], "symbols": ["Ga", "Ga", "Ga", "Ag", "Ag", "Ag", "Ag", "Ag", "Ag"], "fractional_positions": [[0.33333, 0.66667, 0.0], [0.66667, 0.33333, 0.0], [0.0, 0.0, 0.5], [-0.0, 0.69365, 0.0], [0.69365, 0.0, 0.0], [0.30635, 0.30635, 0.0], [0.6409, 0.6409, 0.5], [0.3591, 0.0, 0.5], [-0.0, 0.3591, 0.5]]}, "structure_after_relaxing": {"cell_angstrom": [[7.7701, -0.0, 0.0], [-3.885, 6.7291, 0.0], [0.0, 0.0, 2.8848]], "symbols": ["Ga", "Ga", "Ga", "Ag", "Ag", "Ag", "Ag", "Ag", "Ag"], "fractional_positions": [[0.33333, 0.66667, 0.0], [0.66667, 0.33333, 0.0], [-0.0, -0.0, 0.5], [-0.0, 0.69553, 0.0], [0.69553, -0.0, 0.0], [0.30447, 0.30447, 0.0], [0.63747, 0.63747, 0.5], [0.36253, -0.0, 0.5], [-0.0, 0.36253, 0.5]]}, "hill_moduli_GPa": {"young": 75.9, "bulk": 97.0, "shear": 27.7}, "elastic_constants_in_the_relaxed_structures_axes_GPa": [[139.8, 73.5, 76.5, 0.0, -0.0, 0.0], [73.5, 139.8, 76.5, 0.0, -0.0, 0.0], [76.5, 76.5, 140.5, 0.0, -0.0, 0.0], [0.0, 0.0, 0.0, 21.8, 0.0, 0.0], [-0.0, -0.0, -0.0, 0.0, 21.8, -0.0], [0.0, 0.0, 0.0, 0.0, -0.0, 33.1]], "elasticity": "Voigt order xx, yy, zz, yz, xz, xy, with engineering shears, from stresses under strains of about 1% with the atoms relaxed. The moduli are Hill's means for random grains.", "run_times": ["r²SCAN relaxation of the cell, 2 runs (9 atoms): 25 to 33 s each on 16 vCPUs (AMD EPYC, Intel Xeon).", "r²SCAN relaxation in a strained cell, 5 runs (9 atoms): 10 to 96 s each on 16 vCPUs (AMD EPYC, Intel Xeon).", "r²SCAN bands in the DFT code (9 atoms): 10 s on 16 vCPUs (AMD EPYC)."]}